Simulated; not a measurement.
{"film": "amorphous In–Ga–Zn oxide (In:Ga:Zn = 4:1:1)", "defect": "one added H", "method": "Plane-wave PAW DFT in VASP 6.6.1, with the potentials In_d, Ga_d_GW, Zn, O and H, at 450 eV, in a periodic amorphous cell of about 72 metal atoms, made self-consistent at the one k-point (¼, ¼, ¼). Each run begins with a rough one in PBEsol, which in a charged cell gives a BRMIX warning, as it starts from neutral atoms. Every run is a single point at a structure that r²SCAN relaxed in our DFT code, in a cell that a learned potential had quenched. A defect's structure is a minimum from a search about one site. It needn't be the lowest there, nor its charge the stable one. The cell has one defect for about 100 O, and a uniform background cancels any charge. Its O are matched to the perfect film's by the least movement, which also names any vacant site, and a distance from the defect is from the nearest of that site and its H. r²SCAN and LAK are meta-GGAs, and HSE06 is a screened hybrid. A quadrupole coupling, as NMR sees it, is C_Q = eQV_zz/h, where V_zz is the largest principal value in size of the electric field gradient at the nucleus, with the atoms at rest and no spin. η is that tensor's asymmetry, from 0 to 1, and near 1 the sign of C_Q means little. Q is 2.85783 for ²H, −25.58 for ¹⁷O, 772 for ¹¹⁵In, 107 for ⁷¹Ga and 122 for ⁶⁷Zn, in mb (Pyykkö, Mol. Phys. 116, 1328, 2018), the last good to 8%. The cores are frozen, so their polarisation is left out. The atoms described are any H, any hydroxyl's O, the nearest metal to any H on metal and, where electrons are trapped, the nearby metal or pair of metals whose spheres gain most s electrons in r²SCAN. Beside an H, those must also match the metals that hold the electrons in our DFT code. If that leaves no O or no metal, the most changed one is added, which is that within 4 Å whose 1s level the defect moves most, up or down. In, Ga and Zn count as bonded to O within 2.65, 2.35 and 2.5 Å, and to H within 2.45, 2.2 and 2.25, and H to O within 1.3.", "film's_making": "The film is modelled by 7 cubic, periodic and stoichiometric cells of 174 atoms, with no surface and no hydrogen of their own. A learned potential cooled each from a melt, at 10 K/ps from 1,900 to 700 K, at no pressure. 1 more of this film's cells was dropped for beginning to crystallise. r²SCAN relaxed the cells to zero pressure, though a cube keeps a shear stress of about 1 GPa, and aged them: it put a vacancy (neutral, and +2) or a proton at each O, or a hydride beside each metal atom, relaxed, undid that and relaxed again, and kept any form that was over 0.04 eV lower with no O–O or metal–metal bond. A wider search can still find lower ones. A sputtered or ALD film isn't made so, and its structure may differ.", "known_errors": "Against PySCF's r²SCAN with all electrons in 11 small molecules, the gradients at In, Ga and Zn were on average 10 to 12% too small with the usual potentials, and 2 to 4% with semicore ones, which free the next s and p shells. With either they were about 4% too small at O, and 3% too large at H. In four cells of amorphous InGaZnO₄, semicore potentials raised In's by 10%, Ga's by 9% and Zn's by 4%. No value here is corrected for that. In five defects' cells with the usual potentials, a cutoff of 600 eV or four k-points moved an element's in r²SCAN by under 1% on average. No larger cell was tried, and no second code has repeated a film.", "lab_check": "Against seven measured couplings of Zn, Ga and O in crystalline oxides and hydroxides, r²SCAN's median miss was 20%, which misses our bar of 15%, LAK's 20% and HSE06's 18%. r²SCAN's were 20 to 26% too small at three Ga, 43% at the one Zn, and up to 17% too large at three O. With semicore potentials, which we tried afterwards, its median miss was 18%. We found none at In or H, or in a film.", "series": "Quadrupole couplings: added H atoms in amorphous In–Ga–Zn oxide (In:Ga:Zn = 4:1:1)", "cell": {"name": "cell 4, site 168", "atoms_with_no_defect": "In48 Ga12 Zn12 O102", "side_Å": 13.05, "film's_density_g/cm³": 6.37}, "charge": "+1", "hydrogen_is": "a hydroxyl", "atoms_within_4_Å_of_the_defect_or_described_below,_by_their_numbers_in_this_cell,_xyz_in_Å": "H 174: 0.00 0.00 0.00; O 169: 0.18 0.57 0.79; O 82: 0.47 -0.90 -1.44; Ga 50: 1.32 2.06 0.08; O 120: -1.56 1.26 -1.42; In 18: 2.20 -1.28 -0.29; In 38: -1.67 1.71 0.94; O 80: 2.77 0.67 0.34; O 96: 1.13 1.91 -1.88; O 170: -2.68 -0.10 1.15; In 10: -0.21 0.46 -2.90; Ga 58: -0.18 -2.72 -1.64; In 46: 1.99 0.25 2.49; O 168: -0.26 3.23 0.19; O 86: 0.97 -3.15 -0.22; O 127: 2.04 -1.80 1.90; In 32: -2.98 -1.79 -0.01; O 144: -2.00 -2.31 -1.78; O 85: 1.77 2.34 2.07; Zn 70: -0.85 3.11 -1.77; In 28: 0.21 -3.17 1.90; O 129: -1.79 -3.17 1.26", "nuclei": [{"nucleus": "²H of atom 174", "is": "a hydroxyl's H", "neighbours_(and_how_many_O_each_metal_has)": "nearest O at 0.993 and 1.77 Å; its O has Ga at 2.00 Å (6 O), In at 2.18 Å (6 O), In at 2.51 Å (6 O)", "C_Q_MHz": {"r²SCAN": 0.21, "LAK": 0.208, "HSE06": 0.211}, "η": {"r²SCAN": 0.04, "LAK": 0.04, "HSE06": 0.04}}, {"nucleus": "¹⁷O of atom 169", "is": "a hydroxyl's O", "neighbours_(and_how_many_O_each_metal_has)": "Ga at 2.00 Å (6 O), In at 2.18 Å (6 O), In at 2.51 Å (6 O); H at 0.993 Å", "from_the_defect_Å": 0.99, "in_the_perfect_film": "Ga at 1.94 Å (6 O), In at 2.16 Å (6 O), In at 2.26 Å (6 O), In at 2.55 Å (6 O)", "moved_from_there_Å": 0.22, "in_the_perfect_film_in_r²SCAN": {"C_Q_MHz": 3.04, "η": 0.7}, "C_Q_MHz": {"r²SCAN": -4.65, "LAK": -4.94, "HSE06": -4.65}, "η": {"r²SCAN": 0.06, "LAK": 0.01, "HSE06": 0.1}}, {"nucleus": "¹¹⁵In of atom 46", "is": "the most changed metal within 4 Å", "neighbours": "O at 2.10, 2.12, 2.13, 2.15, 2.33 and 2.51 Å; nearest metal Ga at 3.09 Å", "from_the_defect_Å": 3.2, "in_the_perfect_film": "O at 2.11, 2.14, 2.15, 2.16, 2.26 and 2.42 Å; nearest metal Ga at 3.00 Å", "moved_from_there_Å": 0.08, "in_the_perfect_film_in_r²SCAN": {"C_Q_MHz": -99, "η": 0.52}, "C_Q_MHz": {"r²SCAN": -142, "LAK": -140, "HSE06": -149}, "η": {"r²SCAN": 0.87, "LAK": 0.89, "HSE06": 0.86}}], "other_atoms_within_4_Å": {"columns": "the atom (and its neighbours), its distance from the defect in Å, C_Q in MHz in the perfect film in r²SCAN, the same here in r²SCAN, LAK and HSE06, and η here in r²SCAN", "rows": ["O 82 (In2Ga) 1.77 4.44 3.53 3.24 3.78 0.75", "Ga 50 (6 O) 2.44 13.9 5.2 5.0 5.3 0.29", "O 120 (In3Zn) 2.46 1.92 1.94 1.78 2.08 0.55", "In 18 (5 O, was 6 O) 2.56 -186 -133 -130 -140 0.73", "In 38 (6 O) 2.57 247 216 214 224 0.18", "O 80 (In3Ga) 2.87 -3.83 -3.59 -3.34 -3.79 0.24", "O 96 (In2GaZn) 2.91 -4.26 -4.30 -4.08 -4.48 0.94", "O 170 (In3) 2.92 6.04 6.08 5.63 6.37 0.43", "In 10 (6 O) 2.95 -151 -123 -122 -131 0.96", "Ga 58 (5 O) 3.18 9.1 -10.4 -10.6 -10.8 0.39", "O 168 (In2GaZn) 3.25 -2.54 -2.10 -1.97 -2.24 0.56", "O 86 (In2GaZn) 3.30 1.95 1.52 1.49 1.51 0.39", "O 127 (In4) 3.32 -2.51 -2.32 -2.17 -2.47 0.38", "In 32 (5 O) 3.47 54 53 52 55 0.22", "O 144 (In2Ga2) 3.54 3.07 3.07 2.89 3.24 0.37", "O 85 (In2GaZn) 3.59 2.22 1.87 1.65 2.04 0.06", "Zn 70 (5 O) 3.68 -25.5 -26.7 -27.3 -27.5 0.80", "In 28 (5 O) 3.70 245 267 263 282 0.62", "O 129 (In3Zn) 3.85 -4.23 -4.39 -4.11 -4.69 0.44"]}, "run_times": ["r²SCAN ground state, with core levels and field gradients, in VASP, 2 runs (174 to 175 atoms): 749 to 1,023 s each on 16 vCPUs (AMD EPYC).", "LAK ground state, with core levels and field gradients, in VASP (175 atoms): 698 s on 16 vCPUs (Intel Xeon).", "HSE06 ground state, with core levels and field gradients, in VASP (175 atoms): 2,083 s on 16 vCPUs (Intel Xeon)."]}